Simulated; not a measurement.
{"formula": "Ca8AsP3I4", "space_group": "R-3m", "property": "point defect", "of": {"defect": "La on Ca's site", "site": ["Ca", "6c", 0, 0, 0.2697]}, "method": {"name": "r²SCAN+rVV10 supercell at one k-point, searched from several starting structures in PBEsol, corrected for its size, and set against HSE06's band edges", "program": "VASP 6.6.1, with our DFT code for the band edges and the permittivity, and pydefect 0.10.1 for the correction"}, "notes": ["Charges from +1 to −3 were calculated, in a supercell of 64 atoms whose images lie 12.4 Å apart. There, at one mean-value k-point, away from Γ, VASP relaxed 21 defect structures with PBEsol, and then, with r²SCAN+rVV10, the best at each charge that the defect held. A relaxation stops, often at its first step in the second functional, once it is predicted to gain under 4 meV more in the first or 8 meV in the second, and that gain is counted. One that runs out of steps may have up to 50 meV left. The size correction (after Kumagai and Oba) uses a static permittivity of 9.9 to 11.7 by axis. Of two sites it is on the one that is lowest at a charge of +1, by 0.02 eV in PBEsol. Its other charges were started only there, and on another site its levels may differ.", "Only the nearest neighbours are listed, so longer bonds may be left out.", "The remaining notes are on the crystal's structure and ground state.", "The gap in r²SCAN+rVV10 is typically 20 to 30% too narrow, by our tests."], "caution": "Some of these results are doubtful; see the notes after them.", "structure": {"cell": {"a": 8.6, "c": 22.118}, "sites": [["Ca", "6c", 0, 0, 0.2697], ["Ca", "18h", 0.1648, 0.8352, 0.6026], ["As", "3a", 0, 0, 0], ["P", "9e", 0.5, 0, 0], ["I", "3b", 0, 0, 0.5], ["I", "9d", 0.5, 0, 0.5]], "relaxed_in": "r²SCAN+rVV10", "starting_structure": "a calculated one from the Alexandria database"}, "values": {"host_band_gap_eV": 2.27, "stable_charges": [1, 0], "further_charges_may_be_stable": true, "transition_levels": [{"charges": "+1/0", "above_valence_band_eV": null, "below_conduction_band_eV": null}], "formation_energy_with_fermi_level_at_valence_band_top_eV": {"+1": -1.44, "0": null}, "formation_energy_with_fermi_level_in_mid_gap_eV": -0.31, "growth_for_these_energies": {"favours_the_defect": "most", "chemical_potentials_from_elements_at_0_K_eV": {"La": -0.11, "Ca": 0.0}, "in_equilibrium_with": ["solid Ca₂PI from the Materials Project", "solid La₂PI from our own calculations"]}, "unpaired_electrons": {"+1": 0, "0": 1}}, "ground_state": {"method": "r²SCAN+rVV10", "program": "our DFT code", "energy_above_hull_meV_per_atom": 1, "magnetic_order": "none"}, "notes_on_the_results": {"notes": ["Aligned by the mean electrostatic potential, HSE06's valence-band top lies 0.25 eV below r²SCAN+rVV10's, and its conduction-band bottom 0.19 eV above r²SCAN+rVV10's, whose gap is 1.83 eV with the supercell's settings. These values leave out spin–orbit coupling, which narrows the ground state's gap by 0.06 eV. Unless it is said below, a deep level stays put while those edges move, so its depth changes by that edge's shift.", "It isn't known whether the defect can turn negative.", "At a charge of +1, it has 3 P at 2.83 Å and 3 I at 3.43 Å, where Ca had 3 P at 2.85 Å and 3 I at 3.37 Å. At a charge of 0 the defect has the localised electron. 34% of its orbital is on one La, with 7% on one Ca nearby. The La's 3 bonds to P, of 2.83 Å, lengthen by 0.05 Å, and its 3 bonds to I, of 3.43 Å, shorten by 0.02 Å.", "The following capture's numbers are only for information, and aren't settled, since the energy of one of its two charges isn't. At a charge of 0 the defect can capture a hole from the valence-band top, which frees 2.02 eV. The atoms then move, by 1.5 amu^½ Å in mass-weighted distance, and give 0.26 eV to phonons, so the emission peaks at 1.76 eV. Of that relaxation, 0.14 eV is the correction for the cell's size, mostly for the ions' polarisation beyond it. The motion and its forces are only those within the cell. By the forces that set off that motion, the phonons' mean energy is 31 meV, and so the Huang–Rhys factor is 8.3. That makes the band 0.21 eV wide at half its height in the cold, and 0.29 eV at 300 K. The two states' parabolas cross 3.0 eV up, which is the classical barrier to capture without light. Any error in HSE06's gap passes into these energies.", "Where La has a partly filled d or f shell, its levels are less sure, since r²SCAN misplaces such a shell. At a charge of −1 the extra electrons spread widely from each of the search's usual starting structures that settled in PBEsol, whose conduction band lies too low. So four distorted starting structures were relaxed again at a k-point where that band lies 0.35 eV higher. None gave a settled structure with those electrons localised in the gap. A DX centre isn't ruled out.", "At a charge of 0 the electron settles on La, whose empty 4f levels r²SCAN puts too low, so that charge's energy and levels aren't settled.", "These numbers aren't settled, and are only for information. With the Fermi level at the valence-band top, the formation energy came out at 0.58 eV at a charge of 0. A localised carrier's energy is from an orbital of the distorted cell without it, and moves with its band edge from r²SCAN to HSE06. Counted from the valence-band top, the runs put the level (+1/0) at 2.02 eV.", "I₂ is taken as no richer than at 1000 K and 1 bar, and all else is at 0 K. With the Fermi level less than 1.44 eV above the valence-band top its energy is below zero, so it would form until it had pushed the Fermi level back."], "on_the_method": {"known_error": "Twenty donors' levels were 0.15 eV from measured ones on average, but the seven deeper than 0.1 eV were 0.4 off and the worst 1.4; formation energies were 0.5 eV off for Schottky and Frenkel pairs, nearly all in halides, and a like calculation of neutral oxygen vacancies was 0.8 eV off."}}, "run_times": {"this_property": ["Our DFT code, r²SCAN single point, 2 runs (16 atoms): 11 s (25 k-points) and 24 s (108 k-points) on 4 vCPUs (Intel Xeon).", "Our DFT code, r²SCAN single point with band energies (16 atoms, 25 k-points, bands at 35 k-points): 10 s on 16 vCPUs (Intel Xeon).", "Our DFT code, r²SCAN single point with band energies, 2 runs (16 atoms): 10 s (25 k-points, bands at 3 k-points) and 22 s (50 k-points, bands at 4 k-points) on 4 vCPUs (Intel Xeon).", "Our DFT code, HSE06 single point (16 atoms, 25 k-points): 54 s on 16 vCPUs (Intel Xeon).", "Our DFT code, r²SCAN DFPT Γ-point phonons, permittivity and Born charges with their ground state (16 atoms, 50 k-points, further k-points of its own for the field's response): 1.8 min on 16 vCPUs (Intel Xeon).", "pydefect, finite-size charge corrections, 29 runs: 1 to 3 s each on 4 vCPUs, summing to 58 s.", "Its runs, timed or not, include those on the perfect crystal, and any on an element, but not those behind its hull of competing phases."]}}